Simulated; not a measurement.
{"formula": "Zr3SnC", "space_group": "Cmcm", "property": "Bader charges", "method": {"name": "r²SCAN, with Bader's analysis of the density", "program": "our DFT code", "known_error": "In our tests on over 100 crystals, our DFT code's and VASP's mean charges of an element differed by 0.01 e in the median, and by about 0.3 e at most, in perchlorates, where our DFT code's match a calculation with all the electrons."}, "notes": ["Sites are numbered by element in the order of the structure's list, and are given only where an element's atoms differ by 0.05 e or more.", "A Bader charge is not an oxidation state: in a salt it's usually smaller, and in an alloy it also counts how the atoms share the space.", "Our own script averages the atoms' charges, and gives any maximum of the density on a bond between two like atoms of a non-metal or metalloid to those atoms.", "Electrons between the atoms, as in an electride, count as an atom's unless the density has a maximum there.", "The values leave out spin–orbit coupling."], "values": {"mean_charges_e": {"Zr": 1.31, "Sn": -1.67, "C": -2.27}, "charges_of_unlike_sites_e": {"Zr1": 1.2, "Zr2": 1.37}, "mean_basin_volumes_Å3": {"Zr": 16.3, "Sn": 31.0, "C": 15.3}}, "structure": {"cell": {"a": 3.459, "b": 11.978, "c": 9.185}, "sites": [["Zr", "4c", 0, 0.0403, 0.25], ["Zr", "8f", 0, 0.3772, 0.0422], ["Sn", "4c", 0, 0.7471, 0.25], ["C", "4a", 0, 0, 0]], "relaxed_in": "r²SCAN", "starting_structure": "a calculated one from the Open Quantum Materials Database"}, "ground_state": {"method": "r²SCAN", "program": "our DFT code", "energy_above_hull_meV_per_atom": 0, "magnetic_order": "none"}, "run_times": {"this_property": ["Our DFT code, r²SCAN single point with Bader charges (10 atoms, 450 k-points): 36 s on 4 vCPUs (AMD EPYC)."]}}